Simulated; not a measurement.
{"formula": "RhP3O9", "space_group": "P-1", "property": "refractive index and optical absorption", "method": {"name": "r²SCAN by independent particles, moved to HSE06's gap, without excitons, local fields, phonons or spin–orbit coupling", "program": "dft", "known_error": "In our tests on 54 crystals with direct gaps over 1.2 eV, it missed the refractive index measured below the gap by 3% on average, while Abbe numbers were about a quarter too high, and absorption near the edge was often only half the measured."}, "notes": ["If this gap lies between the filled and the empty d levels of Rh, excitations within that shell can absorb light far below it.", "The onsets share the error of HSE06's gap. In our tests on 13 compounds of Ru, Rh or Os without moments, to which it gave under 2.3 eV, HSE06's gap was always wider than the measured one, by 0.35 eV on average.", "Coordinates of k are in the reciprocal axes of the conventional cell.", "The remaining notes are on the crystal's structure and ground state.", "In our tests on compounds of Rh, Ir, Pd, Pt or Au with oxygen or a halogen, the gap in r²SCAN was typically 30 to 50% narrower than HSE06's, which may itself be too wide."], "structure": {"cell": {"a": 4.998, "b": 7.057, "c": 10.336, "alpha": 98.31, "beta": 92.12, "gamma": 92.09}, "sites": [["Rh", "1a", 0, 0, 0], ["Rh", "1g", 0, 0.5, 0.5], ["P", "2i", 0.2358, 0.3063, 0.2311], ["P", "2i", 0.4762, 0.047, 0.8203], ["P", "2i", 0.4998, 0.3377, 0.6419], ["O", "2i", 0.0843, 0.2941, 0.352], ["O", "2i", 0.0901, 0.2646, 0.1006], ["O", "2i", 0.186, 0.0776, 0.8435], ["O", "2i", 0.2034, 0.3573, 0.6262], ["O", "2i", 0.3296, 0.8811, 0.068], ["O", "2i", 0.337, 0.6582, 0.4763], ["O", "2i", 0.3807, 0.5115, 0.2372], ["O", "2i", 0.452, 0.8583, 0.3055], ["O", "2i", 0.4858, 0.1716, 0.2333]], "relaxed_in": "r²SCAN", "starting_structure": "a guess, made by putting other elements into another crystal's structure, and relaxing or resizing it with learned potentials"}, "values": {"refractive_index_at_long_wavelengths": 1.66, "electronic_permittivity": 2.76, "refractive_index_at_589_nm": 1.68, "refractive_index_at_589_nm_by_polarisation": {"along b": 1.63, "at 20° from c": 1.7, "at 16° from a": 1.72}, "birefringence_at_long_wavelengths": 0.077, "birefringence_at_589_nm": 0.088, "abbe_number": 39, "onset_of_direct_absorption_at_1_per_μm_eV": 4.18, "onset_above_band_gap_eV": 0.07, "onset_of_direct_absorption_at_10_per_μm_eV": 4.56, "direct_absorption_at_589_nm_per_μm": 0, "efficiency_of_an_ideal_solar_cell_0.5_μm_thick_by_direct_absorption_percent": 0.0}, "ground_state": {"method": "r²SCAN", "program": "dft", "energy_above_hull_meV_per_atom": 0, "magnetic_order": "none"}, "notes_on_the_results": {"notes": ["Every transition is moved up by 1.69 eV, which makes the least direct gap 4.16 eV, as in HSE06. The band gap in HSE06 is 4.12 eV, and without phonons nothing is absorbed between the two.", "The transition across r²SCAN's least direct gap, at the zone-boundary point k = (0, 0.5, −0.5), is forbidden or nearly so: its Kane energy 2|p|²/m is under 0.01 eV. The first transition at that point whose mean Kane energy is 1 eV or more lies 2.74 eV higher.", "Some polarisation reaches 1 per μm at 4.17 eV, and at 4.40 eV all of them do, a spread of 0.23 eV. The first polarisation lies nearly perpendicular to the bc plane and the last at 25° from b, 84° apart.", "Up to 11 eV, the mean ε₂, smoothed, has peaks of 0.77 at 4.6 eV, 3.1 at 6.9 eV and 1.4 at 9.8 eV."]}, "run_times": {"this_property": ["HSE06 single point with band energies (26 atoms, 30 k-points, bands at 10 k-points): 42 s on 16 vCPUs (AMD EPYC).", "r²SCAN single point with independent-particle optics, 2 runs (26 atoms, 48 k-points): 19 s (1 k-point for the optics, 47 empty bands) and 3.5 min (88 empty bands) on 16 vCPUs (AMD EPYC).", "Together these used 72 vCPU-minutes."]}}